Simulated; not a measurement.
{"formula": "K4AgCd3F12", "space_group": "Im-3m", "property": "Bader charges", "method": {"name": "r²SCAN, with Bader's analysis of the density", "program": "our DFT code", "known_error": "In our tests on over 100 crystals, our DFT code's and VASP's mean charges of an element differed by 0.01 e in the median, and by about 0.3 e at most, in perchlorates, where our DFT code's match a calculation with all the electrons."}, "notes": ["Sites are numbered by element in the order of the structure's list, and are given only where an element's atoms differ by 0.05 e or more.", "A range is over the atoms of one site, which the magnetic order or its distortion makes unlike.", "A Bader charge is not an oxidation state: in a salt it's usually smaller, and in an alloy it also counts how the atoms share the space.", "Our own script averages the atoms' charges, and gives any maximum of the density on a bond between two like atoms of a non-metal or metalloid to those atoms.", "The remaining notes are on the crystal's structure and ground state.", "r²SCAN can choose the wrong magnetic order, or give one to a crystal that really has none."], "caution": "The crystal's structure or ground state is in some doubt; see the notes after the results.", "structure": {"cell": {"a": 8.759}, "sites": [["K", "8c", 0.25, 0.25, 0.25], ["Ag", "2a", 0, 0, 0], ["Cd", "6b", 0, 0.5, 0.5], ["F", "12d", 0.25, 0, 0.5], ["F", "12e", 0.2499, 0, 0]], "relaxed_in": "r²SCAN", "starting_structure": "a calculated one from the Alexandria database"}, "values": {"mean_charges_e": {"K": 0.92, "Ag": 1.26, "Cd": 1.5, "F": -0.78}, "charges_of_unlike_sites_e": {"F1": -0.8, "F2": {"from": -0.79, "to": -0.74}}, "mean_basin_volumes_Å3": {"K": 21.3, "Ag": 14.4, "Cd": 13.6, "F": 16.3}}, "ground_state": {"method": "r²SCAN", "program": "our DFT code", "energy_above_hull_meV_per_atom": 42, "magnetic_order": "antiferromagnetic"}, "notes_on_the_results": {"notes": ["The remaining notes are on the crystal's structure and ground state.", "A distortion to a lower symmetry strains the crystal by up to 1.4% and shifts atoms by up to 0.08 Å, which is averaged out in the structure that is given.", "Without a U, the gap in r²SCAN of a compound with moments on an open d shell can be several times too narrow."]}, "run_times": {"this_property": ["Our DFT code, r²SCAN single point with Bader charges (40 atoms, 60 k-points, spin-polarised): 60 s on 16 vCPUs (Intel Xeon)."]}}